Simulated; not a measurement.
{"formula": "CuCrO2", "space_group": "R-3m", "property": "dielectric response", "method": {"name": "r²SCAN+U (U = 1 eV on Cr) finite displacements for the vibrations and the Born charges, by forces and Berry phases, and HSE06 perturbation theory for the electronic permittivity, at 0 K, in its magnetic order and averaged over that order's domains", "program": "dft", "known_error": "In our tests of this method on magnetic insulators in which HSE06 gave a value, most of them with a U, the electronic permittivity was typically 5% from the measured one (12 crystals, whose mean errors reached 10%), and the static one typically 7% (15, many measured at room temperature, whose mean errors reached 21%)."}, "notes": ["The indices and the reflectance, at normal incidence, hold well below the gap and above the vibrations, and the polarisability is by Clausius and Mossotti's relation. A single permittivity is a mean over directions, and the single index and the reflectance follow from the mean electronic permittivity. The principal indices are listed lowest first, and the birefringence is their spread.", "Tensors have x along a and y in the plane of a and b, and a Born tensor is that of the atom at its site's listed position, with a row for each direction of the field.", "The listed frequencies are harmonic, at Γ and transverse, with each degenerate set given once. Stability away from Γ wasn't calculated.", "The remaining notes are on the crystal's structure and ground state.", "In our tests on oxides, the gap in r²SCAN with a U missed measured ones by 0.5 eV on average, and was about as often too wide as too narrow.", "r²SCAN+U can choose the wrong magnetic order, or give one to a crystal that really has none."], "caution": "Some of these results are doubtful; see the notes after them.", "values": {"static_permittivity": 8.49, "electronic_permittivity": 5.64, "ionic_permittivity": 2.85, "refractive_index": 2.37, "principal_refractive_indices": [2.192, 2.461, 2.461], "birefringence": 0.269, "reflectance_below_the_gap": 0.166, "electronic_polarisability_Å3_per_formula_unit": 6.32, "static_permittivity_tensor": [[9.72, 0, 0], [0, 9.72, 0], [0, 0, 6.03]], "electronic_permittivity_tensor": [[6.06, 0, 0], [0, 6.06, 0], [0, 0, 4.8]], "born_charges_e": [{"site": "Cu", "mean": 0.87, "tensor": [[0.58, 0, 0], [0, 0.58, 0], [0, 0, 1.47]]}, {"site": "Cr", "mean": 3.14, "tensor": [[3.67, 0, 0], [0, 3.67, 0], [0, 0, 2.08]]}, {"site": "O", "mean": -2.01, "tensor": [[-2.12, 0, 0], [0, -2.12, 0], [0, 0, -1.77]]}], "infrared_active_frequencies_cm-1": [145, 380, 505, 690], "permittivity_that_each_adds": [0.0, 0.01, 2.44, 0.4], "other_optical_frequencies_cm-1": [457, 703], "highest_polar_longitudinal_frequency_cm-1": 771}, "measured": ["Measured: highest zone-centre phonon 702.7 cm⁻¹ (3-layer polytype, powder, Raman).", "Measured: highest zone-centre phonon 703 cm⁻¹ (3-layer polytype, powder, Raman)."], "structure": {"cell": {"a": 2.972, "c": 17.095}, "sites": [["Cu", "3a", 0, 0, 0], ["Cr", "3b", 0, 0, 0.5], ["O", "6c", 0, 0, 0.1074]], "relaxed_in": "r²SCAN+U (U = 1 eV on Cr)", "starting_structure": "a measured one from the Crystallography Open Database"}, "ground_state": {"method": "r²SCAN+U", "program": "dft", "energy_above_hull_meV_per_atom": 0, "magnetic_order": "antiferromagnetic"}, "notes_on_the_results": {"notes": ["Perturbation theory here doesn't take r²SCAN with spin, so the electronic permittivity is HSE06's, on the same structure. The field's k-mesh was a little too coarse. So HSE06's response is corrected by half of the change that PBEsol+U shows from that mesh to a converged one, since HSE06's electronic permittivity changed by about that share in our tests. Uncorrected, the mean electronic permittivity is 5.54.", "Of the 2.85 that the ions add to the mean permittivity, 2.44 comes from the vibration at 505 cm⁻¹ (kinetic energy 68% O and 32% Cr) and 0.40 from that at 690 cm⁻¹ (78% O and 12% Cr). The polar vibrations' mean frequency, weighted by what each adds and taken over inverse squares, is 522 cm⁻¹.", "The lowest optical vibration's kinetic energy is 56% Cu, 33% Cr and 11% O, and the highest one's 100% O.", "The structure's symmetry forbids piezoelectricity.", "For comparison, the crystal was relaxed again and calculated wholly in PBEsol, with a U of 2.8 eV on Cr. Its volume there is 0.8% smaller. That gives a mean electronic permittivity of 7.62 and a static one of 10.3, with the lowest vibration at 144 cm⁻¹. That relaxation, and any run in PBEsol with phonons or Berry phases, count in this record's times, but not in its values.", "The remaining notes are on the crystal's structure and ground state.", "In its magnetic order, a distortion strains the crystal by up to 0.7%, which is averaged out in the structure that is given."]}, "run_times": {"this_property": ["r²SCAN+U finite-difference Γ-point phonons with their ground state (8 atoms, 168 k-points, spin-polarised): 4.8 min on 16 vCPUs (AMD EPYC).", "r²SCAN+U single point with Berry-phase polarisation, 5 runs (8 atoms, 300 k-points, spin-polarised): 46 s to 1.8 min each on 4 vCPUs (AMD EPYC), summing to 7.5 min.", "r²SCAN+U single point with Berry-phase polarisation, 4 runs (8 atoms, 300 k-points, spin-polarised): 31 to 43 s each on 16 vCPUs (AMD EPYC), summing to 2.4 min.", "HSE06 single point (8 atoms, 50 k-points, spin-polarised): 10 s on 16 vCPUs (AMD EPYC).", "HSE06 DFPT permittivity and Born charges with their ground state (8 atoms, 50 k-points, spin-polarised): 7.4 min on 16 vCPUs (AMD EPYC).", "PBEsol+U single point, 3 runs (8 atoms, spin-polarised): from 3 s (100 k-points) to 13 s (420 k-points) on 4 vCPUs, summing to 26 s.", "PBEsol+U single point with band energies (8 atoms, 420 k-points, bands at 210 k-points, spin-polarised): 8 s on 16 vCPUs (AMD EPYC).", "PBEsol+U single point with band energies, 5 runs (8 atoms, 420 k-points, spin-polarised): from 7 s (bands at 11 k-points) to 21 s (bands at 210 k-points) on 4 vCPUs, summing to 61 s.", "PBEsol+U DFPT permittivity and Born charges with their ground state (8 atoms, 50 k-points, spin-polarised): 56 s on 4 vCPUs (AMD EPYC).", "PBEsol+U DFPT permittivity and Born charges with their ground state (8 atoms, 168 k-points, 448-point k-mesh for the field's response in a reduced basis, spin-polarised): 2.6 min on 16 vCPUs (AMD EPYC).", "PBEsol+U relaxation (8 atoms, 100 k-points, spin-polarised, 6 steps): 7 s on 4 vCPUs (Intel Xeon 6975P-C).", "PBEsol+U DFPT Γ-point phonons, permittivity and Born charges with their ground state (8 atoms, 168 k-points, 448-point k-mesh for the field's response in a reduced basis, spin-polarised): 4.0 min on 16 vCPUs (AMD EPYC).", "Together these used 6.4 vCPU-hours."]}}